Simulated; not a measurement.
{"material": "Ni₃Sn₄ with Au on 4 of 9 Ni sites and Zn on 1 of 12 Sn sites", "family": "alloyed compounds of solder joints and wire bonds", "design": {"compound": "Ni3Sn4", "pad_additive": "Au", "pad_percent": 40, "solder_additive": "Zn", "solder_percent": 10}, "formula": "Ni5Au4Sn11Zn", "started_from": "a measured structure of the plain compound (Jeitschko and Jaberg, Acta Crystallographica B 38, 598, 1982; Crystallography Open Database 2106093)", "space_group_of_that_start": "C2/m", "method": "r²SCAN, at 0 K, with the cell and atoms relaxed and without spin–orbit coupling", "check_against_measurements": {"summary": "For plain compounds the change of volume passed its check against diffraction, where differences between two missed by 1.6 percentage points (root mean square, 106 crystals), or 2.1 for those of Fe and Co (19). So did an additive's effect on it in alloys without Fe or Co, missing by 0.8 in 10 series. The heat was compared with calorimetry on 52 crystals, and on 11 additions, whose effects it missed by 3.7 kJ for each mole of atoms, against a bar of 2.5, and the energy above rivals is unchecked.", "properties": {"change of volume": {"bar": "missed, with an error in an additive's effect of 1.01 percentage points in alloys with Fe or Co, the only ones that missed, against a bar of 1 and 1.7 for predicting no change", "least_change_taken_as_resolved": "2.2 percentage points"}, "heat of reaction": {"bar": "missed, with an error in a change of 11 kJ for each mole of atoms, against a bar of 8 and 27 for predicting no change", "least_change_taken_as_resolved": "11.1 kJ/mol of atoms"}}}, "warnings": "The compound is in the lowest of the ordered structures that were tried, which isn't always the one that is known, and it may form only when hot or under pressure. Most measured compounds of Cu, Ni, Fe and Co give out more heat than is calculated, so a positive heat needn't mean that one doesn't form. The rivals are the elements and a list of binary compounds, calculated in the same way, with no solid solutions or ternary compounds. Phonons aren't tested.", "volume_change_on_forming_from_the_solid_elements_percent": -6.04, "heat_of_formation_kJ_per_mole_of_atoms": -18.32, "energy_above_its_rivals_kJ_per_mole_of_atoms": 3.33, "rivals_lowest_mixture_by_shares_of_the_atoms": {"AuSn2": 0.429, "AuZn": 0.095, "NiSn": 0.476}, "largest_move_of_an_atom_on_relaxing_angstrom": 0.29, "largest_strain_of_the_cells_shape_percent": 1.9, "passes_the_test_of_stability": true, "test_of_stability": "On relaxing, no atom moves by over 0.6 Å and the cell's shape strains by at most 12%. The crystal also lies at most 5 kJ for each mole of atoms above its rivals, or, if the compound without additives already lies above its own rivals, at most 5 kJ more than that.", "volume_cubic_angstrom_per_atom": 19.702, "density_g_per_cm3": 9.843, "structure_before_relaxing": {"cell_angstrom": [[6.835, 0.0, 0.0], [1.6801, 7.2738, 0.0], [2.5757, 1.8559, 8.3308]], "symbols": ["Au", "Au", "Ni", "Zn", "Sn", "Sn", "Sn", "Au", "Ni", "Ni", "Sn", "Sn", "Sn", "Sn", "Au", "Ni", "Ni", "Sn", "Sn", "Sn", "Sn"], "fractional_positions": [[0.0, 0.0, 0.0], [0.9901, 0.673, 0.8976], [0.34323, 0.99367, 0.43573], [0.63027, 0.55743, 0.09897], [0.70307, 0.10923, 0.23437], [0.971, 0.3426, 0.8002], [0.36233, 0.32407, 0.53313], [0.66667, 0.33333, 0.66667], [0.65677, 0.00633, 0.56427], [0.0099, 0.327, 0.1024], [0.29693, 0.89077, 0.76563], [0.36973, 0.44257, 0.90103], [0.63767, 0.67593, 0.46687], [0.029, 0.6574, 0.1998], [0.33333, 0.66667, 0.33333], [0.32343, 0.33967, 0.23093], [0.67657, 0.66033, 0.76907], [0.9636, 0.2241, 0.4323], [0.0364, 0.7759, 0.5677], [0.30433, 0.00927, 0.13353], [0.69567, 0.99073, 0.86647]]}, "structure_after_relaxing": {"cell_angstrom": [[6.8022, -0.0775, 0.0939], [1.5898, 7.2522, 0.0178], [2.6568, 1.8202, 8.4019]], "symbols": ["Au", "Au", "Ni", "Zn", "Sn", "Sn", "Sn", "Au", "Ni", "Ni", "Sn", "Sn", "Sn", "Sn", "Au", "Ni", "Ni", "Sn", "Sn", "Sn", "Sn"], "fractional_positions": [[-0.00021, 0.00022, 0.00574], [0.97651, 0.66343, 0.90241], [0.34083, 0.99916, 0.43975], [0.63715, 0.52747, 0.09403], [0.69317, 0.13731, 0.24281], [0.98174, 0.34669, 0.79697], [0.35467, 0.30829, 0.53283], [0.66587, 0.33463, 0.66691], [0.66254, 0.01002, 0.55328], [0.02071, 0.32373, 0.10514], [0.30975, 0.88586, 0.75015], [0.38112, 0.45507, 0.92446], [0.63925, 0.70078, 0.46492], [0.01083, 0.63114, 0.21352], [0.34314, 0.6617, 0.32269], [0.33085, 0.33853, 0.23213], [0.66885, 0.66912, 0.76146], [0.97683, 0.21411, 0.42116], [0.02447, 0.79183, 0.56249], [0.31606, 0.02802, 0.13891], [0.66589, 0.97288, 0.86822]]}, "additives_sites": "One ordered arrangement, the lowest that the learned potential PET-MAD found on relaxing candidates. It also gave the starting volume.", "run_times": ["search of arrangements with the learned potential PET-MAD (21 atoms): 69 s on 16 vCPUs (Intel Xeon).", "r²SCAN relaxation of the cell, 2 runs (21 atoms): 933 to 1,215 s each on 16 vCPUs (AMD EPYC).", "r²SCAN bands in the DFT code (21 atoms): 247 s on 16 vCPUs (AMD EPYC)."]}